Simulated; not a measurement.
{"formula": "La6Au2NS", "space_group": "P2_1/c", "property": "orbital make-up of the electronic states", "method": {"name": "r²SCAN+rVV10, with Löwdin's projections of the states", "program": "our DFT code", "known_error": "In our tests on 61 crystals, our DFT code and VASP agreed within 0.05 eV on a centre and 1 point on a share nine times in ten, but another choice of orbitals often changes a share by 10 to 60% of itself, and typically moves a centre by 0.1 eV, or by 0.3 for an early metal's d and 0.7 for a metal's p."}, "notes": ["Our DFT code projects the states on free atoms' orbitals, made orthogonal by Löwdin's method, and our own script averages over energy, so counts and shares are approximate.", "A shell's centre is the mean energy of the middle 80% of its filled states, over all its element's atoms, and its marks are the means around their 10% and 90% points. Its count includes its share of the bonds, so a formally empty shell has one too.", "What a shell has below the lowest energy that is counted, as in the 2s bands of N, O and F, is left out, so its count can be short.", "Energies are from the Fermi level, and states are counted down to −12 eV. A shell may have gaps between its marks, so its centre is a mean and needn't be a level. Weight in a distant band can pull a mark far out, and the centre too.", "Densities of states are of both spins, and are converged to about 5%, except beside narrow peaks and in dips. Those at the Fermi level are averaged over about 0.1 eV, so beside a steep edge they take in its tail.", "The rest of the states lies in shells that aren't named, such as most elements' outer s, or in no orbital, as between the atoms. Most metals' empty p shells aren't projected on, so their neighbours' counts and shares take in part of that weight.", "The d shell of La is wide enough to take in part of the neighbours' states, so its weight in the filled states and at the Fermi level can be too high.", "The f shell of La is empty in the free atom, so its count is mixed in from other states, and its weight in the filled states and at the Fermi level depends much on the projection.", "These states are calculated without spin–orbit coupling, which would split Au 5d."], "caution": "The crystal's structure or ground state is in some doubt; see the notes after the results.", "values": {"filled_shells": {"La 5d": {"electrons_per_atom": 2.0, "centre_eV": -1.84, "lower_mark_eV": -4.8, "upper_mark_eV": -0.2}, "La 4f": {"electrons_per_atom": 0.1, "centre_eV": -2.19, "lower_mark_eV": -4.8, "upper_mark_eV": -0.2}, "Au 5d": {"electrons_per_atom": 9.5, "centre_eV": -4.92, "lower_mark_eV": -5.1, "upper_mark_eV": -4.6}, "N 2p": {"electrons_per_atom": 3.9, "centre_eV": -3.06, "lower_mark_eV": -3.8, "upper_mark_eV": -2.7}, "S 3p": {"electrons_per_atom": 4.4, "centre_eV": -4.46, "lower_mark_eV": -5.0, "upper_mark_eV": -3.3}}, "states_at_the_fermi_level_per_eV_per_atom": 0.78, "mean_states_per_eV_per_atom_in_ranges_from_the_fermi_level": {"−1.5 to 0 eV": 0.73, "−0.3 to 0 eV": 0.79, "0 to 0.3 eV": 0.7, "0 to 1.5 eV": 1.03}, "shares_at_the_fermi_level_percent": {"La 5d": 72, "La 4f": 7, "Au 5d": 2, "N 2p": 1, "the rest": 18}, "states_at_the_fermi_level_per_eV_per_atom_of_its_element": {"La 5d": 0.94, "La 4f": 0.088, "Au 5d": 0.074, "N 2p": 0.063, "S 3p": 0.038}}, "structure": {"cell": {"a": 6.95, "b": 7.584, "c": 12.473, "beta": 122.55}, "sites": [["La", "4e", 0.1082, 0.2102, 0.4396], ["La", "4e", 0.2438, 0.6737, 0.4409], ["La", "4e", 0.3633, 0.0307, 0.2362], ["Au", "4e", 0.1888, 0.094, 0.7396], ["N", "2a", 0, 0, 0], ["S", "2d", 0.5, 0, 0.5]], "relaxed_in": "r²SCAN+rVV10", "starting_structure": "a calculated one from the Alexandria database"}, "ground_state": {"method": "r²SCAN+rVV10", "program": "our DFT code", "energy_above_hull_meV_per_atom": 36, "magnetic_order": "ferromagnetic", "kind_of_order_is_decided_in_this_method": false}, "notes_on_the_results": {"notes": ["Within 1.5 eV of the Fermi level the density of states, per eV and atom and averaged over about 0.1 eV, is highest (1.33) at the upper end of that range. Within 1.5 eV of the Fermi level it is lowest (0.21) at the lower end of that range.", "The remaining notes are on the crystal's structure and ground state.", "The magnetic order is undecided, since the lowest states are too close to rank with confidence. DFT often gives a metal weak moments that the real one lacks, so this one's may not be real."]}, "run_times": {"this_property": ["Our DFT code, r²SCAN+rVV10 single point with density of states, 2 runs (20 atoms, 100 k-points, 630-point k-mesh for the density of states, spin-polarised): 4.6 to 12 min each on 16 vCPUs."]}}